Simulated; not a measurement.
{"formula": "BaSmFe2O5", "space_group": "P4/mmm", "property": "effective masses", "method": {"name": "r²SCAN+U without spin–orbit coupling or phonons, as the bare bands' conductivity masses, averaged over each edge's carriers at 300 K", "program": "Our DFT code and BoltzTraP2 26.3.1"}, "notes": ["A carrier's mass is the harmonic mean over directions.", "The distance to the next band is the least at one k-point, among the states within 0.1 eV of the edge.", "Real 4f levels, which are left out, can lie within the gap, and then take the place of a band edge.", "The moments are held in their order, which a real crystal may have lost at 300 K. Another order, even of nearly the same energy, can halve or double a heavy mass.", "These masses can depend strongly on the U, and with the same U two codes differed by a quarter in one of our tests. Real carriers in such a crystal may hop as small polarons, which are left out.", "The remaining notes are on the crystal's structure and ground state.", "Sm is calculated as trivalent, with its 4f electrons held in the core, so their moment and levels are left out. Its PAW file is pslibrary's, regenerated with an added f projector that was set by agreement with VASP.", "Sm's empty 4f level may really lie below the conduction band, and narrow the gap.", "In our tests on oxides, the gap in r²SCAN with a U missed measured ones by 0.5 eV on average, and was about as often too wide as too narrow.", "r²SCAN+U can choose the wrong magnetic order, or give one to a crystal that really has none."], "caution": "Some of these results are doubtful; see the notes after them.", "values": {"electron_mass_mₑ": 7.7, "electron_masses_by_direction_mₑ": {"in the ab plane": 8.8, "along c": 6.1}, "electron_density_of_states_mass_mₑ": 8.6, "effective_density_of_conduction_states_at_300_K_per_cm3": 6.3e+20, "distance_to_the_next_conduction_band_of_its_spin_eV": 0.46, "hole_mass_mₑ": 1.7, "hole_masses_by_direction_mₑ": {"in the ab plane": 3.5, "along c": 0.85}, "hole_density_of_states_mass_mₑ": 7.2, "effective_density_of_valence_states_at_300_K_per_cm3": 4.8e+20, "distance_to_the_next_valence_band_of_its_spin_eV": 1.52}, "structure": {"cell": {"a": 3.957, "c": 7.528}, "sites": [["Ba", "1a", 0, 0, 0], ["Sm", "1b", 0, 0, 0.5], ["Fe", "2h", 0.5, 0.5, 0.268], ["O", "1c", 0.5, 0.5, 0], ["O", "4i", 0, 0.5, 0.3057]], "relaxed_in": "r²SCAN+U (U = 2.5 eV on Fe)", "starting_structure": "a calculated one from the Open Quantum Materials Database"}, "ground_state": {"method": "r²SCAN+U", "program": "our DFT code", "energy_above_hull_meV_per_atom": 24, "magnetic_order_without_4f_moments": "antiferromagnetic"}, "notes_on_the_results": {"notes": ["The magnetic cell is twice as large as the crystal's primitive cell. That folds the bands, so the next band can be the same one, brought from another wavevector.", "The remaining notes are on the crystal's structure and ground state.", "The crystal's relaxation began in space group Pmmm with 9 atoms in the primitive cell, and ended within 0.03 Å of the higher symmetry of space group P4/mmm.", "Another structure of this formula, one built by analogy with a form of BaDyFe₂O₅, in space group Pmma, lies 16 meV per atom below the crystal.", "The lowest calculated mixture of competing phases rests on the fitted energy of Fe, with which that metal's compounds are usually off by 0.1 eV for each of its atoms, and seldom by over 0.3. Alloys and other metal-rich compounds of Fe are left out in r²SCAN+U, and one of them might lower the mixture."], "on_the_method": {"known_error": "We have no test on magnets or on bands as narrow as its electrons', whose masses depend strongly on the functional and the U, and whose real carriers often hop as small polarons."}}, "run_times": {"this_property": ["Our DFT code, r²SCAN+U single point with band energies, 5 runs (18 atoms, 400 k-points, spin-polarised): from 19 s (bands at 30 k-points) to 58 s (bands at 320 k-points) on 16 vCPUs (AMD EPYC), summing to 3.6 min.", "BoltzTraP2, band interpolation and Boltzmann transport (18 atoms, 6 bands, 433 irreducible k-points): 4 s on 4 vCPUs (Intel Xeon).", "Together these used 57 vCPU-minutes."]}}